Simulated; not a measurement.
{"title": "Si in place of P, by its depth in InP(110)", "sort": "surface segregation", "process": "epitaxy on InP from the vapour, or its doping, pretreatment or contamination", "equation": "Si (deep) + P (shallow) → Si (shallow) + P (deep)", "surface": "InP(110): unreconstructed, and the face of cleavage rather than the usual one of growth. It is clean.", "series": [{"series": "surface segregation, as its sublattice changes (dopant: Si; crystal: InP; face: (110); cover: none)", "what_changes": "its sublattice", "here": "anion sites"}, {"series": "surface segregation, as the dopant changes (its sublattice: anion sites; crystal: InP; face: (110); cover: none)", "what_changes": "the dopant", "here": "Si"}, {"series": "surface segregation, as the face changes (dopant: Si; its sublattice: anion sites; crystal: InP; cover: none)", "what_changes": "the face", "here": "(110)"}, {"series": "surface segregation, as the crystal changes (dopant: Si; its sublattice: anion sites; face: (110); cover: none)", "what_changes": "the crystal", "here": "InP"}], "method": {"slab": "The slab has 9 atomic layers, and was built at the bulk's r²SCAN+rVV10 lattice constants. Its lowest layer is held, as is the underside's ending of H. The top's reconstruction and cover were chosen, and weren't tested against others. The dopant was relaxed from the lattice's sites, and from those with four neighbours in the lattice also with one bond stretched. No other form, such as an interstitial, was searched for. For this record DFT relaxed all but the 24 held atoms of the slab's 120 (In₅₄SiP₅₃H₁₂), in a periodic cell of 12.49 by 11.77 Å at 90° (1.47 nm²) that is 30 Å high.", "dft": "Plane-wave PAW DFT in our DFT code, with a cutoff of 510 eV (around which the plane waves fade out), a 2×2 mesh of k-points shifted from Γ by 0.5 and 0.5 of a step, Gaussian smearing of 0.02 eV and a dipole correction. Structures were converged on r²SCAN+rVV10's own forces, to 0.03 eV/Å unless a doubt says otherwise, by our optimiser, in which a learned potential only chooses the next point. Each energy is then a single point with a search for lower electronic states, magnetic ones included. The values in HSE06-D3(BJ), rev-vdW-DF2, RPBE and ωB97M-V are such single points on r²SCAN+rVV10's structures, and not those methods' own minima or saddles. RPBE has no dispersion term, so can put a state that dispersion binds, as it does a large adsorbed molecule, far too high.", "search": "Each slab was relaxed by DFT from the built lattice, with no search for rebuilt forms, so a lower form may exist."}, "known_errors": ["This sort of step missed our check against measurements. Against 6 measured segregation enthalpies on Si(001) and Ge(001), r²SCAN+rVV10 was off by 0.29 eV on average (53% of their mean size), and too low in 4. On the same structures the error was 0.30 eV (53%) in HSE06-D3(BJ), 0.26 eV (47%) in rev-vdW-DF2, 0.28 eV (51%) in RPBE. Of 9 differences over 0.3 eV between those cases, r²SCAN+rVV10 had the right sign in 8, and was off by 0.39 eV (72%) on average. The references are all one laboratory's, from growth that may not have reached equilibrium, and no compound was checked.", "On our structures, mostly of non-metals, VASP's single points repeated 133 of r²SCAN+rVV10's barriers to 0.008 eV on average (1% of their mean size), and 159 reaction energies to 0.012 eV (1%). A finer k-mesh moved such values by under 0.01 eV on average (under 1%), and by 0.17 eV at most.", "Segregation energies can depend more on the k-mesh than that average, where the dopant gives a carrier. A dopant can also give its carrier to the surface's own states, and its energy then needn't have levelled off by the deep reference's layer.", "Energies are electronic ones, extrapolated to no smearing, with no zero-point, thermal or entropy terms and no spin–orbit coupling. They hold for this slab and coverage, and the slab's size wasn't varied for this case."], "values": [{"quantity": "segregation energy to the top atomic layer", "definition": "The neutral slab's energy with the Si atom there, less that with it in the sixth atomic layer, so it's negative where the shallower site is favoured. There is one Si atom to 147 Å² of the face, so neither state is the dilute bulk's.", "eV": {"r²SCAN+rVV10": -0.43, "HSE06-D3(BJ)": -0.72, "rev-vdW-DF2": -0.19, "RPBE": -0.21}, "agreement": "The slab's 3 methods with dispersion agree on the sign, and span 0.53 eV, or 123% of r²SCAN+rVV10's value. RPBE, without dispersion, has the same sign as r²SCAN+rVV10."}, {"quantity": "segregation energy to the second atomic layer", "definition": "As for the value before, at this site.", "eV": {"r²SCAN+rVV10": -0.14, "HSE06-D3(BJ)": -0.25, "rev-vdW-DF2": -0.08, "RPBE": -0.06}, "agreement": "The slab's 3 methods with dispersion agree on the sign, and span 0.17 eV, or 121% of r²SCAN+rVV10's value. RPBE, without dispersion, has the same sign as r²SCAN+rVV10."}, {"quantity": "segregation energy to the third atomic layer", "definition": "As for the value before, at this site.", "eV": {"r²SCAN+rVV10": -0.07, "HSE06-D3(BJ)": -0.17, "rev-vdW-DF2": -0.01, "RPBE": 0.02}, "agreement": "The slab's 3 methods with dispersion agree on the sign, and span 0.16 eV."}, {"quantity": "segregation energy to the fourth atomic layer", "definition": "As for the value before, at this site.", "eV": {"r²SCAN+rVV10": -0.04, "HSE06-D3(BJ)": -0.05, "rev-vdW-DF2": -0.03, "RPBE": -0.02}, "agreement": "The slab's 3 methods with dispersion agree on the sign, and span 0.02 eV."}], "notes": ["HSE06-D3(BJ)'s values are less sure, since the program warned of the state “Si in the fourth atomic layer” and the state “Si in the sixth atomic layer” (gap may close)."], "states": {"about": "All of these are r²SCAN+rVV10's, unless a key names another method. An atom's number is its place in the cell, and a bonded neighbour is any atom within about 1.3 times the sum of the covalent radii, which at a saddle can be a mere contact. Atoms' moments are Hirshfeld's. A slab's gap and edges are those of the whole thin slab at its k-points, surface states and underside included, so they aren't the material's own. Those points omit Γ, so they can overstate even the slab's gap, and serve only to compare states. The dipole is the whole cell's, and is positive where its positive end is on top.", "each": [{"state": "Si in the top atomic layer", "formula": "In₅₄SiP₅₃H₁₂", "forms_relaxed_by_dft": 1, "bonded_neighbours_Å": {"Si4": "In7 2.54, In8 2.54, In16 2.62"}, "bader_charges_e": {"Si4": -0.35}, "moments_muB": {"cell": 1.0, "Si4": 0.65}, "gap_eV": {"r²SCAN+rVV10": 1.24, "HSE06-D3(BJ)": 1.59}, "band_edges_from_the_vacuum_eV": {"r²SCAN+rVV10": {"highest_filled": -5.42, "lowest_empty": -4.18}, "HSE06-D3(BJ)": {"highest_filled": -5.59, "lowest_empty": -4.0}}, "dipole_e_Å": 0.03, "positions_Å": "Si4 2.08 4.41 24.26; In7 -0.16 5.48 23.73; In8 4.32 5.48 23.73; In16 2.08 2.89 22.13"}, {"state": "Si in the second atomic layer", "formula": "In₅₄SiP₅₃H₁₂", "forms_relaxed_by_dft": 2, "bonded_neighbours_Å": {"Si20": "In22 2.55, In23 2.55, In8 2.56, In32 2.57"}, "bader_charges_e": {"Si20": -0.4}, "moments_muB": {"cell": 1.0, "P4": 0.16, "Si20": 0.16, "P5": 0.15}, "gap_eV": {"r²SCAN+rVV10": 0.16, "HSE06-D3(BJ)": 0.38}, "band_edges_from_the_vacuum_eV": {"r²SCAN+rVV10": {"highest_filled": -5.48, "lowest_empty": -5.32}, "HSE06-D3(BJ)": {"highest_filled": -5.63, "lowest_empty": -5.26}}, "dipole_e_Å": -0.05, "positions_Å": "In8 4.17 5.41 23.68; Si20 4.16 7.34 21.99; In22 2.07 8.78 22.17; In23 6.26 8.78 22.17; In32 4.16 5.81 19.93"}, {"state": "Si in the third atomic layer", "formula": "In₅₄SiP₅₃H₁₂", "forms_relaxed_by_dft": 2, "bonded_neighbours_Å": {"Si28": "In40 2.54, In31 2.55, In32 2.55, In16 2.63"}, "bader_charges_e": {"Si28": -0.43}, "moments_muB": {"cell": 1.0, "Si28": 0.17, "P4": 0.11}, "gap_eV": {"r²SCAN+rVV10": 0.14, "HSE06-D3(BJ)": 0.34}, "band_edges_from_the_vacuum_eV": {"r²SCAN+rVV10": {"highest_filled": -5.42, "lowest_empty": -5.27}, "HSE06-D3(BJ)": {"highest_filled": -5.58, "lowest_empty": -5.23}}, "dipole_e_Å": -0.01, "positions_Å": "In16 2.08 2.89 22.14; Si28 2.08 4.34 19.95; In31 0.00 5.81 19.91; In32 4.17 5.81 19.91; In40 2.08 2.86 17.87"}, {"state": "Si in the fourth atomic layer", "formula": "In₅₄SiP₅₃H₁₂", "forms_relaxed_by_dft": 2, "bonded_neighbours_Å": {"Si44": "In56 2.53, In46 2.55, In47 2.55, In32 2.55"}, "bader_charges_e": {"Si44": -0.41}, "moments_muB": {"cell": 0.98, "Si44": 0.11}, "gap_eV": {"r²SCAN+rVV10": 0.07, "HSE06-D3(BJ)": 0.17}, "band_edges_from_the_vacuum_eV": {"HSE06-D3(BJ)": {"highest_filled": -5.61, "lowest_empty": -5.44}}, "dipole_e_Å": -0.03, "positions_Å": "In32 4.16 5.83 19.92; Si44 4.16 7.28 17.83; In46 2.09 8.76 17.87; In47 6.24 8.76 17.87; In56 4.16 5.81 15.77"}, {"state": "Si in the sixth atomic layer", "formula": "In₅₄SiP₅₃H₁₂", "forms_relaxed_by_dft": 2, "bonded_neighbours_Å": {"Si68": "In80 2.53, In56 2.55, In71 2.55, In70 2.55"}, "bader_charges_e": {"Si68": -0.42}, "moments_muB": {"cell": 0.98, "Si68": 0.11}, "gap_eV": {"r²SCAN+rVV10": 0.07, "HSE06-D3(BJ)": 0.17}, "band_edges_from_the_vacuum_eV": {"HSE06-D3(BJ)": {"highest_filled": -5.61, "lowest_empty": -5.44}}, "dipole_e_Å": 0.04, "positions_Å": "In56 4.16 5.83 15.78; Si68 4.16 7.27 13.69; In70 2.08 8.75 13.68; In71 6.24 8.75 13.68; In80 4.16 5.81 11.63"}]}, "run_times": ["r²SCAN+rVV10 relaxation in our DFT code, with the learned potential PET-MAD choosing the steps, 9 runs (120 atoms): 319 to 1,752 s each on 16 vCPUs (AMD EPYC, Intel Xeon).", "r²SCAN+rVV10 single point in our DFT code, with a search for lower electronic states, 9 runs (120 atoms): 249 to 1,496 s each on 16 vCPUs (AMD EPYC, Intel Xeon).", "rev-vdW-DF2 single point in our DFT code, with a search for lower electronic states, 5 runs (120 atoms): 213 to 535 s each on 16 vCPUs (AMD EPYC, Intel Xeon).", "RPBE single point in our DFT code, with a search for lower electronic states, 5 runs (120 atoms): 168 to 335 s each on 16 vCPUs (AMD EPYC, Intel Xeon).", "HSE06-D3(BJ) single point in our DFT code, with a search for lower electronic states, 5 runs (120 atoms): 30 to 37 s each on one H100.", "ωB97M-V single point in our DFT code, with a search for lower electronic states (120 atoms): 135 s on one H100."]}